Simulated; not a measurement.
{"formula": "CsAgLaBr6", "space_group": "C2", "property": "relaxed structure and formation energy", "method": {"name": "r²SCAN+rVV10", "program": "dft"}, "notes": ["The hull is built from a list of measured and predicted phases of these elements, in the same method. Most of those were relaxed by a learned potential and then loosely by DFT, which in a few left the potential's cell as it was.", "In our tests the cohesive energies of 22 transition metals missed by 0.4 eV per atom on average, and a compound carries its elements' errors in proportion.", "A label such as Br1 counts that element's sites, in the structure's order.", "The formation energy is relative to bcc Cs, fcc Ag, double hcp La and solid Br₂.", "Our list of phases has no other structure of this formula, so none was compared.", "Its gap is called direct or indirect in the zone of the magnetic cell, which is twice as large as the crystal's primitive cell and folds its bands.", "Without a U, the gap in r²SCAN+rVV10 of a compound with moments on an open d shell can be several times too narrow.", "r²SCAN+rVV10 can choose the wrong magnetic order, or give one to a crystal that really has none."], "caution": "Some of these results are doubtful; see the notes after them.", "structure": {"cell": {"a": 7.615, "b": 11.337, "c": 8.349, "beta": 97.64}, "sites": [["Cs", "2a", 0, 0, 0], ["Ag", "2b", 0, 0.2783, 0.5], ["La", "2b", 0, 0.6513, 0.5], ["Br", "4c", 0.154, 0.44, 0.6875], ["Br", "4c", 0.1866, 0.1194, 0.6717], ["Br", "4c", 0.2127, 0.773, 0.7581]], "relaxed_in": "r²SCAN+rVV10", "before_relaxation": {"source": "a calculated one from the Alexandria database", "space_group": "C2", "cell": {"a": 7.912, "b": 12.206, "c": 8.187, "beta": 95.51}, "sites": [["Cs", "2a", 0, 0, 0], ["Ag", "2b", 0, 0.3107, 0.5], ["La", "2b", 0, 0.6613, 0.5], ["Br", "4c", 0.1155, 0.4654, 0.7066], ["Br", "4c", 0.1817, 0.1617, 0.6741], ["Br", "4c", 0.1877, 0.787, 0.7509]]}}, "values": {"formation_energy_eV_per_atom": -1.504, "energy_above_hull_meV_per_atom": 131, "cohesive_energy_eV_per_atom": 3.4, "band_gap_eV": 0.51, "gap_is_direct": false, "least_direct_gap_eV": 0.57, "density_g_per_cm3": 3.99, "volume_Å3_per_atom": 39.69, "magnetic_order": "antiferromagnetic", "kind_of_order_is_decided_in_this_method": true, "net_moment_μB_per_formula_unit": 0.0, "dimensions_of_bonding": 3, "is_polar": true, "nearest_neighbours_Å": {"Ag–Br": 2.59, "La–Br": 2.87, "Cs–Br": 3.52}, "neighbours": {"Cs": "8 Br (4 at 3.52, 2 at 3.77 and 2 at 4.16 Å)", "Ag": "6 Br (2 at 2.59, 2 at 2.60 and 2 at 3.27 Å) [AgBr₆ octahedron, uneven bonds, angles 84 to 97°]", "La": "6 Br (2 at 2.87, 2 at 2.97 and 2 at 3.01 Å) [LaBr₆ octahedron, angles 75 to 123°]", "Br1": "1 Ag at 2.59 Å, 1 La at 3.01 Å and 1 Cs at 3.52 Å", "Br2": "1 Ag at 2.60 Å, 1 La at 2.97 Å and 1 Cs at 3.52 Å", "Br3": "1 La at 2.87 Å, 1 Ag at 3.27 Å and 2 Cs at 3.77 and 4.16 Å"}, "lowest_mixture_of_other_formulas": [{"formula": "CsAgBr3", "space_group": "Pm-3m", "share_of_atoms": 0.556, "formation_energy_eV_per_atom": -1.103, "structure_is_from": "the Materials Project"}, {"formula": "LaBr3", "space_group": "P6_3/m", "share_of_atoms": 0.444, "formation_energy_eV_per_atom": -2.301, "structure_is_from": "the Materials Project"}], "energy_above_that_mixture_meV_per_atom": 131}, "notes_on_the_results": {"notes": ["DFT reaches this structure both by itself and after a learned potential has taken the relaxation's first steps. No distortion of lower symmetry was looked for, except any that an order of spins or orbitals brings, so the crystal may be unstable against one.", "The crystal's relaxation moved far from the starting structure.", "Through its 6 Br, Ag shares edges with 3 La. Through its 6 Br, La shares edges with 3 Ag. That count leaves out Cs."], "on_the_method": {"known_error": "On compounds with a large volume per atom in our tests, it missed measured formation enthalpies by 0.06 eV per atom and volumes by 1.7% on average. Its competing phases and elements may have used any of our builds. Put on one zero, their energies agreed within 0.13 meV per atom in nine of ten, but about one magnetic run in fifty ended in another state."}}, "run_times": {"relaxation_and_ground_state": ["The learned potential PET-MAD, first guess at the structure, which DFT may not use (9 atoms): 10 s on 4 vCPUs (AMD EPYC).", "r²SCAN+rVV10 single point, 3 runs (9 atoms): from 21 s (30 k-points, spin-polarised) to 38 s (24 k-points, spin-polarised) on 4 vCPUs (Intel Xeon), summing to 80 s.", "r²SCAN+rVV10 single point, 17 runs (spin-polarised): from 8 s (9 atoms, 72 k-points, light settings) to 26 s (18 atoms, 32 k-points, light settings) on 16 vCPUs, summing to 4.4 min.", "r²SCAN+rVV10 relaxation, 7 runs (spin-polarised): from 9 s (9 atoms, 24 k-points, 7 steps) to 86 s (9 atoms, 60 k-points, 10 steps) on 16 vCPUs, summing to 3.7 min.", "r²SCAN+rVV10 single point with band energies, 2 runs (18 atoms, 72 k-points, spin-polarised): 1.9 min (bands at 90 k-points) and 2.8 min (bands at 140 k-points) on 16 vCPUs (Intel Xeon).", "Together these used 3.5 vCPU-hours."]}}